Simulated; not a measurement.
{"formula": "Li2CdNiF6", "space_group": "R3", "property": "effective masses", "method": {"name": "r²SCAN+U without spin–orbit coupling or phonons, as the bare bands' conductivity masses, averaged over each edge's carriers at 300 K", "program": "The DFT code and BoltzTraP2 26.3.1"}, "notes": ["A carrier's mass is the harmonic mean over directions.", "The distance to the next band is the least at one k-point, among the states within 0.1 eV of the edge.", "A density-of-states mass is that of one band with both spins which would hold as many carriers.", "The moments are held in their order, which a real crystal may have lost at 300 K. Another order, even of nearly the same energy, can halve or double a heavy mass.", "These masses can depend strongly on the U, and with the same U two codes differed by a quarter in one of our tests. Real carriers in such a crystal may hop as small polarons, which are left out.", "Coordinates of k are in the reciprocal axes of the conventional cell.", "The remaining notes are on the crystal's structure and ground state.", "In our tests on five chlorides and bromides, the gap in r²SCAN with a U was up to 1.5 eV too narrow. We have tested no fluoride, whose gap may be several eV too narrow.", "r²SCAN+U can choose the wrong magnetic order, or give one to a crystal that really has none."], "caution": "Some of these results are doubtful; see the notes after them.", "structure": {"cell": {"a": 5.194, "c": 14.133}, "sites": [["Li", "3a", 0, 0, 0], ["Li", "3a", 0, 0, 0.4888], ["Cd", "3a", 0, 0, 0.2086], ["Ni", "3a", 0, 0, 0.6974], ["F", "9b", 0.0088, 0.3447, 0.7657], ["F", "9b", 0.0194, 0.6279, 0.2721]], "relaxed_in": "r²SCAN+U (U = 2.4 eV on Ni)", "starting_structure": "a calculated one from the Alexandria database"}, "values": {"electron_mass_mₑ": 0.59, "electron_masses_by_direction_mₑ": {"in the ab plane": 0.59, "along c": 0.57}, "electron_density_of_states_mass_mₑ": 0.38, "effective_density_of_conduction_states_at_300_K_per_cm3": 5.9e+18, "conduction_bottom_at": "Γ", "distance_to_the_next_conduction_band_of_its_spin_eV": 0.9, "distance_to_the_conduction_bottom_of_the_other_spin_eV": 0.07, "hole_mass_mₑ": 20, "hole_masses_by_direction_mₑ": {"in the ab plane": 26, "along c": 14}, "hole_density_of_states_mass_mₑ": 21, "effective_density_of_valence_states_at_300_K_per_cm3": 2.5e+21, "valence_top_at": "near k = (0.42, −0.25, 0.67)", "distance_to_the_next_valence_band_of_its_spin_eV": 0.0, "distance_to_the_valence_top_of_the_other_spin_eV": 0.06}, "ground_state": {"method": "r²SCAN+U", "program": "dft", "energy_above_hull_meV_per_atom": 37, "magnetic_order": "ferromagnetic", "kind_of_order_is_decided_in_this_method": false}, "notes_on_the_results": {"notes": ["The remaining notes are on the crystal's structure and ground state.", "The magnetic order is undecided, since the lowest states are too close to rank with confidence.", "The gap depends on the order: in r²SCAN+U and on the same k-points, another state, with opposed spins and no net moment, has a gap that is 0.06 eV wider."], "on_the_method": {"known_error": "We have no test on magnets or on bands as narrow as its holes', whose masses depend strongly on the functional and the U, and whose real carriers often hop as small polarons."}}, "run_times": {"this_property": ["r²SCAN+U single point with band energies, 6 runs (10 atoms, 392 k-points, spin-polarised): from 9 s (bands at 1 k-point) to 29 s (bands at 320 k-points) on 16 vCPUs (Intel Xeon), summing to 2.1 min.", "BoltzTraP2, band interpolation and Boltzmann transport (10 atoms, 7 bands, 444 irreducible k-points): 9 s on 4 vCPUs (Intel Xeon).", "Together these used 34 vCPU-minutes."]}}